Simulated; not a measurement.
{"formula": "Ta2Nb2C3", "space_group": "C2/m", "property": "orbital make-up of the electronic states", "method": {"name": "r²SCAN, with Löwdin's projections of the states", "program": "our DFT code", "known_error": "In our tests on 61 crystals, our DFT code and VASP agreed within 0.05 eV on a centre and 1 point on a share nine times in ten, but another choice of orbitals often changes a share by 10 to 60% of itself, and typically moves a centre by 0.1 eV, or by 0.3 for an early metal's d and 0.7 for a metal's p."}, "notes": ["Our DFT code projects the states on free atoms' orbitals, made orthogonal by Löwdin's method, and our own script averages over energy, so counts and shares are approximate.", "A shell's centre is the mean energy of the middle 80% of its filled states, over all its element's atoms, and its marks are the means around their 10% and 90% points. Its count includes its share of the bonds, so a formally empty shell has one too.", "Energies are from the Fermi level, and states are counted down to −17 eV. A shell may have gaps between its marks, so its centre is a mean and needn't be a level. Weight in a distant band can pull a mark far out, and the centre too.", "Densities of states are of both spins, and are converged to about 5%, except beside narrow peaks and in dips. Those at the Fermi level are averaged over about 0.1 eV, so beside a steep edge they take in its tail.", "The rest of the states lies in shells that aren't named, such as most elements' outer s, or in no orbital, as between the atoms. Most metals' empty p shells aren't projected on, so their neighbours' counts and shares take in part of that weight.", "These states are calculated without spin–orbit coupling, which would split Ta 5d."], "structure": {"cell": {"a": 10.377, "b": 3.159, "c": 5.423, "beta": 100.8}, "sites": [["Ta", "4i", 0.1304, 0, 0.3692], ["Nb", "4i", 0.3746, 0, 0.1207], ["C", "2a", 0, 0, 0], ["C", "4i", 0.2541, 0, 0.7493]], "relaxed_in": "r²SCAN", "starting_structure": "a calculated one from the Alexandria database"}, "values": {"filled_shells": {"Ta 5d": {"electrons_per_atom": 3.8, "centre_eV": -3.68, "lower_mark_eV": null, "upper_mark_eV": -0.7}, "Nb 4d": {"electrons_per_atom": 4.0, "centre_eV": -4.02, "lower_mark_eV": null, "upper_mark_eV": -0.9}, "C 2p": {"electrons_per_atom": 3.3, "centre_eV": -4.85, "lower_mark_eV": -6.7, "upper_mark_eV": -2.8}}, "states_at_the_fermi_level_per_eV_per_atom": 0.39, "mean_states_per_eV_per_atom_in_ranges_from_the_fermi_level": {"−1.5 to 0 eV": 0.33, "−0.3 to 0 eV": 0.36, "0 to 0.3 eV": 0.37, "0 to 1.5 eV": 0.45}, "shares_at_the_fermi_level_percent": {"Nb 4d": 42, "Ta 5d": 42, "C 2p": 11, "the rest": 4}, "states_at_the_fermi_level_per_eV_per_atom_of_its_element": {"Ta 5d": 0.57, "Nb 4d": 0.57, "C 2p": 0.1}}, "ground_state": {"method": "r²SCAN", "program": "our DFT code", "energy_above_hull_meV_per_atom": 30, "magnetic_order": "none"}, "notes_on_the_results": {"notes": ["Part of Ta 5d lies far down, among the s bands, which pull its lower mark down to −9.1 eV, so that isn't given as a value.", "Part of Nb 4d lies far down, among the s bands, which pull its lower mark down to −9.4 eV, so that isn't given as a value.", "Within 1.5 eV of the Fermi level the density of states, per eV and atom and averaged over about 0.1 eV, is highest (0.70) at +1.30 eV. Within 1.5 eV of the Fermi level it is lowest (0.25) at −0.85 eV.", "The remaining notes are on the crystal's structure and ground state.", "Another structure of this formula, one from Alexandria in space group C2/m too but with its atoms arranged differently, lies 21 meV per atom below the crystal."]}, "run_times": {"this_property": ["Our DFT code, r²SCAN single point with density of states (7 atoms, 1,008 k-points, 6,292-point k-mesh for the density of states): 36 s on 16 vCPUs (AMD EPYC)."]}}